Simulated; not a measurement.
{"formula": "GeO2", "space_group": "P4_2/mnm", "property": "a dopant's or impurity's charge states, levels and formation energy", "of": {"defect": "Mn on Ge's site"}, "series": ["Guests on Ge's site in GeO2 (P4_2/mnm)", "Mn on Ge's site in different crystals"], "results": {"r²SCAN": {"method": {"name": "r²SCAN supercell at one k-point, searched from several starting structures in PBEsol, corrected for its size, and set against HSE06's band edges, with the energies of the states that are stable or nearly so from a larger supercell of 234 atoms", "program": "VASP 6.6.1 for the supercells and the alignment of the band edges, and our DFT code for the host's permittivities, gap in HSE06 and competing phases, with our own scripts for the search, the relaxations and the size correction", "known_error": "As it's run here, against 45 measured levels of 3d metals on a site (19 in Si or Ge), this method was 0.21 eV off on average, or 17% of the gap (101% at worst), and mostly too high, where guessing mid-gap is 24% off. Any that it didn't find in the gap (8) count as at its edge. That missed our pass mark, since it often mistook the change from one guest to another. As it's run here, 30 levels of 3d metals were 0.19 eV from measured ones on average, or 22% of their mean depth, and mostly too high. Any that it didn't find in the gap (1) count as at its edge. The tests of the method as it's run here weren't blind: the calculation, and our rules for which values count, were refined after results on those cases had been seen, though nothing was fitted to them. With earlier builds and no larger supercell, a blind test passed our mark on 28 levels of Ti to Cu, nearly all in tetrahedral semiconductors, whose depths were 0.18 eV from measured ones on average (21% of the mean depth), though both in gaps of over 3.5 eV were 0.8 eV too high. Formation energies were checked only for 8 interstitial 3d metals in Si, and were 0.43 eV (16%) from measured ones on average, and mostly too low.", "formation_energies": "They are VASP's, all lowered by 0.11 eV, which is our DFT code's difference from it on single points at a charge of 0, each with its own elements. That is because VASP's PAW files here are lighter."}, "values": {"host_band_gap_in_HSE06_eV": 3.76, "stable_charges": [0, -1], "further_charges_may_be_stable": true, "transition_levels": [{"charges": "0/-1", "above_valence_band_eV": 3.2, "below_conduction_band_eV": 0.56}], "formation_energy_with_fermi_level_at_valence_band_top_eV": {"0": 0.05, "-1": 3.25}, "formation_energy_with_fermi_level_in_mid_gap_eV": 0.05, "growth_for_these_energies": {"favours_the_defect": "most", "chemical_potentials_from_elements_at_0_K_eV": {"Mn": -4.0, "Ge": -3.25}, "in_equilibrium_with": ["solid MnO₂ from the Materials Project"]}, "unpaired_electrons": {"0": 3, "-1": null}, "capture_of_a_carrier": {"charge_before": -1, "captures": "hole", "zero_phonon_line_eV": 3.2, "relaxation_energy_eV": 0.96, "mean_phonon_energy_meV": 88, "huang_rhys_factor": 10.9, "classical_barrier_to_nonradiative_capture_eV": 1.32, "emission_peak_if_radiative_eV": 2.24, "emission_width_at_300_K_eV": 0.71}}, "bader_charges": {"method": "Bader's partition of r²SCAN's density in our DFT code, on VASP's structures and spins, in units of e. They are usually much smaller than formal charges.", "by_the_cell's_charge": {"0": {"guest": 2.06, "atom_that_it_replaces": 2.61, "nearest_neighbours": [{"element": "O", "count": 6, "mean_charge": -1.22, "in_the_perfect_crystal": -1.3}]}, "−1": {"guest": 1.89, "atom_that_it_replaces": 2.61, "nearest_neighbours": [{"element": "O", "count": 6, "mean_charge": -1.28, "in_the_perfect_crystal": -1.3}]}}}, "second_code": {"method": "Our DFT code repeated the stable states in r²SCAN as single points on VASP's structures and spins, with its own PAW files and its own energies of the elements. It then searched each for a lower electronic state, with the spin free and the atoms held. The structures, the band edges, any change in a larger supercell and any hydrogen-like estimate are taken from the first calculation, so those aren't checked.", "levels_above_valence_band": {"(0/−1)": {"VASP_eV": 3.2, "dft_eV": 3.15, "difference_as_percent_of_the_gap": -1.4}}, "formation_energy_from_the_elements_in_mid_gap": {"VASP_eV": -0.59, "dft_eV": -0.7, "difference_as_percent": -19.0}, "search_by_charge": {"0": "It found no state more than 0.05 eV lower.", "−1": "It found no state more than 0.05 eV lower."}}}, "HSE06": {"method": {"name": "HSE06 supercell at one k-point, with the atoms relaxed from where r²SCAN left them after a search in PBEsol, and corrected for its size, with r²SCAN's changes of energy in a larger supercell of 234 atoms", "program": "Our DFT code, after the semilocal runs in VASP 6.6.1, with our own scripts for the search, the relaxations and the size correction", "known_error": "As it's run here, against 45 measured levels of 3d metals on a site (19 in Si or Ge), this method was 0.18 eV off on average, or 16% of the gap (101% at worst), where guessing mid-gap is 24% off. Any that it didn't find in the gap (7) count as at its edge. That missed our pass mark, since it often mistook the change from one guest to another. As it's run here, 30 levels of 3d metals were 0.18 eV from measured ones on average, or 21% of their mean depth. Any that it didn't find in the gap (5) count as at its edge. The tests of the method as it's run here weren't blind: the calculation, and our rules for which values count, were refined after results on those cases had been seen, though nothing was fitted to them."}, "values": {"host_band_gap_eV": 3.78, "stable_charges": [0, -1], "transition_levels": [{"charges": "0/-1", "above_valence_band_eV": 2.48, "below_conduction_band_eV": 1.3}], "capture_of_a_carrier": {"charge_before": -1, "captures": "hole", "zero_phonon_line_eV": 2.48, "relaxation_energy_eV": 1.06, "mean_phonon_energy_meV": 84, "huang_rhys_factor": 12.7, "classical_barrier_to_nonradiative_capture_eV": 0.47, "emission_peak_if_radiative_eV": 1.42, "emission_width_at_300_K_eV": 0.73}}}, "DD-RSH-CAM": {"method": {"name": "DD-RSH-CAM supercell at one k-point, with the atoms relaxed from where r²SCAN left them after a search in PBEsol, and corrected for its size, with r²SCAN's changes of energy in a larger supercell of 234 atoms", "program": "Our DFT code, after the semilocal runs in VASP 6.6.1, with our own scripts for the search, the relaxations and the size correction", "known_error": "As it's run here, against 42 measured levels of 3d metals on a site (19 in Si or Ge), this method was 0.23 eV off on average, or 19% of the gap (89% at worst), where guessing mid-gap is 24% off. Any that it didn't find in the gap (7) count as at its edge. That missed our pass mark, since it often mistook the change from one guest to another. It gave no value for 3 more. As it's run here, 27 levels of 3d metals were 0.44 eV from measured ones on average, or 51% of their mean depth. We count that as a miss. Any that it didn't find in the gap (7) count as at its edge. It gave no value for 3 more, which may be the harder ones. The tests of the method as it's run here weren't blind: the calculation, and our rules for which values count, were refined after results on those cases had been seen, though nothing was fitted to them."}, "values": {"host_band_gap_eV": 5.19, "stable_charges": [1, 0, -1], "transition_levels": [{"charges": "+1/0", "above_valence_band_eV": 0.83, "below_conduction_band_eV": 4.37}, {"charges": "0/-1", "above_valence_band_eV": 2.53, "below_conduction_band_eV": 2.66}], "capture_of_a_carrier": {"charge_before": 0, "captures": "electron", "zero_phonon_line_eV": 2.66, "relaxation_energy_eV": 1.29, "mean_phonon_energy_meV": 94, "huang_rhys_factor": 13.7, "classical_barrier_to_nonradiative_capture_eV": 0.37, "emission_peak_if_radiative_eV": 1.38, "emission_width_at_300_K_eV": 0.84}}}}, "agreement": "The functionals r²SCAN, HSE06 and DD-RSH-CAM agree that this defect can turn negative (an acceptor level), but not on whether it can also turn positive (a donor level): in r²SCAN and HSE06 it is stable at a charge of 0 and −1; in DD-RSH-CAM at +1, 0 and −1. A level counts here however deep it is, and needn't dope the crystal. Further charges may be stable in r²SCAN. The one level that can be compared is (0/−1): r²SCAN, HSE06 and DD-RSH-CAM put it 85%, 66% and 49% of the way up their gaps, and differ by 36% of the gap. These results aren't independent: the hybrids start from r²SCAN's structures and spins, or from each other's, and try no other charge, and r²SCAN takes HSE06's band edges. At a charge of +1 their spins differ, with a net moment of 0 μB in r²SCAN, 0 μB in HSE06 and 4 μB in DD-RSH-CAM.", "formation_energy_from_the_elements_in_mid_gap": {"about": "The guest comes from its element at 0 K, and any atom that it replaces returns to its own, so no compound limits their chemical potentials. The Fermi level is in the middle of HSE06's gap, and each method has its own lowest charge there. The elements have r²SCAN's structures and magnetic orders in each method, but for weak moments and moves worth under 0.05 eV, and any change that r²SCAN found in a larger supercell is added in each. Unless it's noted otherwise, the r²SCAN and rev-vdW-DF2 values are VASP's, shifted by our DFT code's difference from it on single points in r²SCAN. The HSE06 value comes from the same code and supercells as its levels, with no dispersion forces. The rev-vdW-DF2 value comes from single points in VASP on r²SCAN's structures and spins, at each charge within 0.5 eV of the lowest in r²SCAN. HSE06's and rev-vdW-DF2's formation energies haven't been checked against measurements. HSE06's value rests on elemental Mn, and a hybrid is poorly suited to a magnetic metal.", "r²SCAN": {"program": "VASP, shifted towards our DFT code", "charge": 0, "energy_eV": -0.7}, "HSE06": {"program": "our DFT code", "charge": 0, "energy_eV": -0.32, "by_charge_with_fermi_level_at_valence_band_top_eV": {"0": -0.32, "−1": 2.15}}, "rev-vdW-DF2": {"program": "VASP, shifted towards our DFT code", "charge": 0, "energy_eV": -0.46}, "agreement": {"on_the_sign": "they agree", "spread_eV": 0.38, "spread_as_percent_of_the_mean_size": 77}}, "explaining_quantities": {"about": "These are for the first supercell, and the charges that came out stable, except those whose energy is only an estimate. Each functional relaxes from the last one's structure, and stops once it's predicted to gain under 8 meV more (16 in r²SCAN, after its first step), so distances may be a few hundredths of an Å off its own minimum, or still the last one's. One k-point can split bonds that should be equal, by as much as 6% for a soft centre in a narrow gap, and so a splitting of that size doesn't show a real distortion. A guest's move off its site may be false too. Orbitals are Kohn–Sham ones at the supercell's one k-point, which misses the band edges, and count from that functional's own valence-band top with no correction for the cell's charge, so they aren't transition levels. The nearest atoms needn't all be bonded.", "host_band_edges_on_r²SCAN's_structure_with_the_mean_potentials_aligned": {"r²SCAN": {"valence_band_top_eV": 0.0, "conduction_band_bottom_eV": 2.48}, "HSE06": {"valence_band_top_eV": -0.94, "conduction_band_bottom_eV": 2.82}}, "host_static_permittivity_in_r²SCAN_principal_values": [10.5, 14.3, 14.3], "r²SCAN": {"moments_and_shares": "within VASP's atomic spheres", "nearest_atoms_of_the_replaced_atom_Å": {"O": [1.88, 1.88, 1.88, 1.88, 1.9, 1.9]}, "by_charge": {"0": {"nearest_atoms_Å": {"O": [1.88, 1.88, 1.88, 1.88, 1.9, 1.9]}, "guest_off_its_site_Å": 0.0, "largest_move_of_a_host_atom_Å": 0.01, "the_cell's_moment_μB": 3, "moment_on_the_guest_μB": 2.8, "highest_filled_orbital": {"eV": -0.16, "percent_on_the_guest": 0}, "lowest_empty_orbital": {"eV": 2.15, "percent_on_the_guest": 89}}, "-1": {"is_settled": false, "nearest_atoms_Å": {"O": [1.92, 1.92, 1.93, 1.93, 2.01, 2.01]}, "guest_off_its_site_Å": 0.0, "largest_move_of_a_host_atom_Å": 0.11, "the_cell's_moment_μB": 4, "moment_on_the_guest_μB": 3.66, "highest_filled_orbital": {"eV": 2.15, "percent_on_the_guest": 64}, "lowest_empty_orbital": {"eV": 2.93, "percent_on_the_guest": 66}}}}, "HSE06": {"moments_and_shares": "Hirshfeld's and Voronoi's, in our DFT code", "nearest_atoms_of_the_replaced_atom_Å": {"O": [1.88, 1.88, 1.88, 1.88, 1.91, 1.91]}, "by_charge": {"0": {"nearest_atoms_Å": {"O": [1.88, 1.88, 1.88, 1.88, 1.9, 1.9]}, "guest_off_its_site_Å": 0.0, "largest_move_of_a_host_atom_Å": 0.01, "the_cell's_moment_μB": 3, "moment_on_the_guest_μB": 2.81, "highest_filled_orbital": {"eV": -0.17, "percent_on_the_guest": 0}, "lowest_empty_orbital": {"eV": 3.54, "percent_on_the_guest": 55}}, "-1": {"nearest_atoms_Å": {"O": [1.92, 1.92, 1.93, 1.93, 2.04, 2.04]}, "guest_off_its_site_Å": 0.0, "largest_move_of_a_host_atom_Å": 0.12, "the_cell's_moment_μB": 4, "moment_on_the_guest_μB": 3.62, "highest_filled_orbital": {"eV": 1.41, "percent_on_the_guest": 49}, "lowest_empty_orbital": {"eV": 4.56, "percent_on_the_guest": 62}}}}, "DD-RSH-CAM": {"moments_and_shares": "Hirshfeld's and Voronoi's, in our DFT code", "nearest_atoms_of_the_replaced_atom_Å": {"O": [1.87, 1.87, 1.87, 1.87, 1.92, 1.92]}, "by_charge": {"+1": {"nearest_atoms_Å": {"O": [1.81, 1.87, 1.87, 1.87, 1.87, 1.99]}, "guest_off_its_site_Å": 0.13, "largest_move_of_a_host_atom_Å": 0.12, "the_cell's_moment_μB": 4, "moment_on_the_guest_μB": 2.96, "highest_filled_orbital": {"eV": -0.24, "percent_on_the_guest": 0}, "lowest_empty_orbital": {"eV": 3.14, "percent_on_the_guest": 2}}, "0": {"nearest_atoms_Å": {"O": [1.88, 1.88, 1.88, 1.88, 1.91, 1.91]}, "guest_off_its_site_Å": 0.0, "largest_move_of_a_host_atom_Å": 0.01, "the_cell's_moment_μB": 3, "moment_on_the_guest_μB": 3.02, "highest_filled_orbital": {"eV": -0.17, "percent_on_the_guest": 0}, "lowest_empty_orbital": {"eV": 4.95, "percent_on_the_guest": 55}}, "-1": {"nearest_atoms_Å": {"O": [1.92, 1.92, 1.93, 1.93, 2.05, 2.05]}, "guest_off_its_site_Å": 0.0, "largest_move_of_a_host_atom_Å": 0.13, "the_cell's_moment_μB": 4, "moment_on_the_guest_μB": 3.72, "highest_filled_orbital": {"eV": 0.55, "percent_on_the_guest": 30}, "lowest_empty_orbital": {"eV": 6.43, "percent_on_the_guest": 64}}}}}, "structure": {"host": {"relaxed_in": "r²SCAN", "relaxed_by": "our DFT code", "cell": {"a": 4.412, "c": 2.87}, "sites": [["Ge", "2a", 0, 0, 0], ["O", "4f", 0.3061, 0.3061, 0]], "starting_structure": "a measured one from the Crystallography Open Database"}, "defect_in_r²SCAN": {"supercell_vectors_Å": [[0.0, 8.823, -5.74], [8.823, 0.0, -5.74], [-8.823, 0.0, -5.74]], "the_16_nearest_atoms_from_the_guest_by_charge_Å": {"0": [["O", -0.86, 0.86, -1.44], ["O", -0.86, 0.86, 1.44], ["O", 0.86, -0.86, 1.43], ["O", 0.86, -0.86, -1.43], ["O", 1.35, 1.34, 0.0], ["O", -1.34, -1.35, 0.0], ["Ge", 0.0, 0.0, 2.87], ["Ge", 0.0, 0.0, -2.87], ["O", -3.07, 1.35, 0.0], ["O", -1.35, 3.07, 0.0], ["O", 3.07, -1.35, 0.0], ["O", 1.35, -3.07, 0.0], ["Ge", 2.2, 2.2, 1.44], ["Ge", 2.2, 2.2, -1.44], ["Ge", -2.2, -2.2, 1.44], ["Ge", -2.2, -2.2, -1.44]], "-1, not settled": [["O", 0.87, -0.87, 1.47], ["O", -0.87, 0.87, -1.47], ["O", 0.88, -0.88, -1.47], ["O", -0.88, 0.88, 1.47], ["O", 1.42, 1.42, 0.0], ["O", -1.42, -1.42, 0.0], ["Ge", 0.0, 0.0, -2.86], ["Ge", 0.0, 0.0, 2.86], ["O", 1.35, -3.07, 0.0], ["O", 3.07, -1.35, 0.0], ["O", -3.07, 1.35, 0.0], ["O", -1.35, 3.07, 0.0], ["Ge", 2.19, -2.19, 1.44], ["Ge", -2.19, 2.19, -1.44], ["Ge", -2.19, 2.19, 1.44], ["Ge", 2.19, -2.19, -1.44]]}}}, "notes": {"on all the methods": ["Charges from +3 to −3 were calculated, in a supercell of 96 atoms whose images lie 10.5 Å apart. There, at one mean-value k-point, away from Γ, VASP relaxed 50 defect structures with PBEsol, and then, with r²SCAN, the best at each charge that the defect held. A relaxation stops, often at its first step in the second functional, once it is predicted to gain under 4 meV more in the first or 8 meV in the second (16 after its first step), and that gain is counted. One that runs out of steps may have up to 50 meV left. The size correction (after Kumagai and Oba) uses a static permittivity of 10.5 to 14.3 by axis. Of the structures in PBEsol, 8 began from random distortions, at charges of 0 and −1. Where PBEsol left other forms near the best there, the lowest few were relaxed in r²SCAN too. That stage found no clearly lower state that is counted. Its best at −2 and −3 was so far from stable in PBEsol that it was taken no further.", "Only the nearest neighbours are listed, so longer bonds may be left out.", "Every value leaves out spin–orbit coupling, which in r²SCAN hardly changes the host's gap.", "The host was relaxed with its symmetry kept. On a coarser k-mesh that both codes took, VASP's gap with the supercell's PAW files differs from our DFT code's in HSE06 by −0.042 eV (−1.1%), and in DD-RSH-CAM by −0.134 eV (−2.6%). The conduction-band bottom is set by our DFT code's gap, so depths below it from VASP's cells would change by as much against VASP's own.", "DD-RSH-CAM's share of exact exchange comes from the electronic permittivity in r²SCAN, and wasn't made self-consistent. Fitted to the screening in the random-phase approximation on r²SCAN's bands, its inverse range is 1.53 Å⁻¹.", "The search can still miss a lower structure. In 91 settled defects of a random sample, twelve further random starting structures at each charge that they held lowered the least energy at some Fermi level by over 0.1 eV in 11, in r²SCAN's first supercell. The median of those falls was 0.4 eV (17% of the gap), and the largest 1.9 eV. Counting unstable charges too, 27 of 424 states fell by over 0.1 eV. This record's values include no such further random structures.", "To scale any error here, 0.1 eV is 2.7% of this crystal's gap in HSE06. The tests and other runs of ours that the methods' notes cite mostly used earlier builds of the programs."], "on r²SCAN": ["Aligned by the mean electrostatic potential, HSE06's valence-band top lies 0.94 eV below r²SCAN's, and its conduction-band bottom 0.34 eV above r²SCAN's, whose gap is 2.48 eV with the supercell's settings. Unless it is said below, a deep level stays put while those edges move, so its depth changes by that edge's shift.", "With r²SCAN, VASP also relaxed the states that are stable or nearly so in a larger supercell, of 234 atoms whose images lie 13.5 Å apart, and corrected them likewise. That changed their energies by −0.02 eV at 0 and −0.02 eV at −1. The results include those changes, while the structures and the relaxation that follows a capture are the first cell's. Any other charge takes the change of the nearest one that was repeated. Counting from the valence-band top, the first cell alone gave (0/−1) at 3.20 eV.", "At a charge of 0, with three unpaired electrons and 95% of the atoms' spin on one Mn, it has 6 O at 1.89 Å, where Ge had 6 O at 1.88 to 1.91 Å. At a charge of −1, with four unpaired electrons and 94% of the atoms' spin on one Mn, it has 6 O at 1.92 to 2.01 Å, where Ge had 6 O at 1.88 to 1.91 Å.", "At a charge of −1 the defect can capture a hole from the valence-band top, which frees 3.20 eV. The atoms then move, by 1.0 amu^½ Å in mass-weighted distance, and give 0.96 eV to phonons, so the emission peaks at 2.24 eV. Of that relaxation, 0.33 eV is the correction for the cell's size, mostly for the ions' polarisation beyond it. The motion and its forces are only those within the cell. By the forces that set off that motion, the phonons' mean energy is 88 meV, and so the Huang–Rhys factor is 11. That makes the band 0.68 eV wide at half its height in the cold, and 0.71 eV at 300 K. The two states' parabolas cross 1.3 eV up, which is the classical barrier to capture without light. Any error in HSE06's gap passes into these energies. Stiff modes rule the phonons' mean energy, so the Huang–Rhys factor is a lower bound. This isn't the light of a transition within Mn's own d or f shells, which wasn't calculated. In our tests of an earlier version of this method in GaN, emission peaks were 0.15 to 0.9 eV too low, or 4 to 26% of its gap.", "Where Mn has a partly filled d or f shell, its levels are less sure, since r²SCAN misplaces such a shell. The spin isn't settled, since in the first supercell, with two unpaired electrons the charge of −1 lies only about 0.10 eV higher than with four. At a charge of +1 a state with four unpaired electrons lay lowest in PBEsol, but had some of its charge in a band. So the one that was kept, with no unpaired electrons, may be an excited state, and that charge more stable than it seems.", "No formation energy is given at a charge of +1, where the spin that lay lowest in PBEsol had some of its charge in a band, so that the one that was kept may be an excited state.", "O₂ is taken as no richer than at 1000 K and 1 bar, and all else is at 0 K. With the Fermi level less than 0.51 eV below the conduction-band bottom its energy is below zero, so it would form until it had pushed the Fermi level back.", "HSE06 often makes so wide a gap too narrow, by a few tenths of an eV or, in the widest, by over 2 eV, so levels may lie further from one edge or both than is given, and one just inside the true gap may be missed. The edges' error also passes into the formation energies of charged states, and of those with a shallow or localised carrier.", "The chemical potentials rest on energies at 0 K in r²SCAN, by our DFT code, of the elements, the host and any competing phases, each relaxed within its symmetry and searched for lower magnetic states in small cells. Those phases were picked from lists of known and predicted crystals by earlier calculations and learned potentials' estimates, so one may have been missed. Unmeasured cells that seem to be only the host with a little of the guest weren't counted.", "The formation energy depends only on the difference between the two chemical potentials, and other pairs may give the same."], "on HSE06": ["Our DFT code then relaxed the perfect cell and five of the defect's structures in HSE06, on the same lattice. The perfect cell's atoms moved by up to 0.01 Å, which gained 0.04 eV, and the defect's structures were given the same moves beforehand. The valence-band top and the gap of 3.78 eV are HSE06's by our DFT code for the crystal's own cell, whose atoms were relaxed likewise, but on a k-mesh and with its symmetry kept. That widened the gap by 0.02 eV.", "At each structure's end our DFT code searched for a lower electronic state, with the net spin free. The atoms were held in that search, so it can miss a state that is lower only once they have moved. At a charge of +1 it found a state 1.51 eV lower, with a net moment of 4.0 μB, which isn't counted, since a carrier is in a band or a wide orbital there, which gains too much by exchange with itself in so small a cell.", "With r²SCAN, VASP also relaxed the states that are stable or nearly so in a larger supercell, of 234 atoms whose images lie 13.5 Å apart, and corrected them likewise. That changed their energies by −0.02 eV at 0 and −0.02 eV at −1. HSE06 wasn't run in that cell, and its energies at those charges are given the same changes. Any other charge takes the change of the nearest one that was repeated.", "As the Fermi level rises through the gap, the defect's charge goes from 0 to −1. (0/−1) lies 2.48 eV above the valence-band top and 1.30 eV below the conduction-band bottom. No positive state was found to be stable in the gap.", "Counting from the valence-band top, the study from r²SCAN's energies, in HSE06's gap of 3.76 eV on r²SCAN's structure, has (0/−1) at 3.20 eV.", "At a charge of 0, with three unpaired electrons and 93% of the atoms' spin on one Mn, it has 6 O at 1.88 to 1.90 Å, where Ge had 6 O at 1.87 to 1.92 Å. At a charge of −1, with four unpaired electrons and 91% of the atoms' spin on one Mn, it has 6 O at 1.92 to 2.04 Å, where Ge had 6 O at 1.87 to 1.92 Å.", "The defect's own relaxation in HSE06 gained 0.02 eV at +1, 0.00 eV at 0 and 0.01 eV at −1.", "At a charge of −1 the defect can capture a hole from the valence-band top, which frees 2.48 eV. The atoms then move, by 1.2 amu^½ Å in mass-weighted distance, and give 1.06 eV to phonons, so the emission peaks at 1.42 eV. Of that relaxation, 0.34 eV is the correction for the cell's size, mostly for the ions' polarisation beyond it. The motion and its forces are only those within the cell. By the forces that set off that motion, the phonons' mean energy is 84 meV, and so the Huang–Rhys factor is 13. That makes the band 0.70 eV wide at half its height in the cold, and 0.73 eV at 300 K. The two states' parabolas cross 0.47 eV up, which is the classical barrier to capture without light. Any error in HSE06's gap passes into these energies. Stiff modes rule the phonons' mean energy, so the Huang–Rhys factor is a lower bound. This isn't the light of a transition within Mn's own d or f shells, which wasn't calculated. This hybrid's light, as it's calculated here, wasn't checked against measurement.", "Where Mn has a partly filled d or f shell, its levels are less sure, since its starting structures and spins come from semilocal functionals, and a hybrid too can misplace such a shell.", "HSE06 often makes so wide a gap too narrow, by a few tenths of an eV or, in the widest, by over 2 eV, so levels may lie further from one edge or both than is given, and one just inside the true gap may be missed."], "on DD-RSH-CAM": ["Our DFT code then relaxed the perfect cell and five of the defect's structures in DD-RSH-CAM, on the same lattice. The perfect cell's atoms moved by up to 0.01 Å, which gained 0.12 eV, and the defect's structures were given the same moves beforehand. The valence-band top and the gap of 5.19 eV are DD-RSH-CAM's by our DFT code for the crystal's own cell, whose atoms were relaxed likewise, but on a k-mesh and with its symmetry kept. That widened the gap by 0.04 eV. DD-RSH-CAM's share of exact exchange falls from 100% at short range to 25% at long range, which is the inverse of the crystal's electronic permittivity, and is half way between at 0.3 Å.", "At each structure's end our DFT code searched for a lower electronic state, with the net spin free. The atoms were held in that search, so it can miss a state that is lower only once they have moved. At a charge of +1 the state that counts is that search's, with four unpaired electrons, and lies 3.77 eV below the state with no net spin from which the search began, which is part of its gain on relaxing.", "With r²SCAN, VASP also relaxed the states that are stable or nearly so in a larger supercell, of 234 atoms whose images lie 13.5 Å apart, and corrected them likewise. That changed their energies by −0.02 eV at 0 and −0.02 eV at −1. DD-RSH-CAM wasn't run in that cell, and its energies at those charges are given the same changes. Any other charge takes the change of the nearest one that was repeated.", "As the Fermi level rises through the gap, the defect's charge goes from +1 to 0, then −1. (+1/0) lies 0.83 eV above the valence-band top and 4.37 eV below the conduction-band bottom. (0/−1) lies 2.53 eV above the valence-band top and 2.66 eV below the conduction-band bottom.", "Counting from the valence-band top, the study from r²SCAN's energies, in HSE06's gap of 3.8 eV, has (0/−1) at 3.20 eV. That puts (0/−1) 0.56 eV below HSE06's conduction-band bottom.", "At a charge of +1, with four unpaired electrons and 73% of the atoms' spin on one Mn, it has 6 O at 1.81 to 1.99 Å, where Ge had 6 O at 1.87 to 1.92 Å. At a charge of 0, with three unpaired electrons and 96% of the atoms' spin on one Mn, it has 6 O at 1.88 to 1.91 Å, where Ge had 6 O at 1.87 to 1.92 Å. At a charge of −1, with four unpaired electrons and 93% of the atoms' spin on one Mn, it has 6 O at 1.92 to 2.05 Å, where Ge had 6 O at 1.87 to 1.92 Å.", "The defect's own relaxation in DD-RSH-CAM gained 3.82 eV at +1, 0.01 eV at 0 and 0.03 eV at −1.", "At a charge of 0 the defect can capture an electron from the conduction-band bottom, which frees 2.66 eV. The atoms then move, by 1.3 amu^½ Å in mass-weighted distance, and give 1.29 eV to phonons, so the emission peaks at 1.38 eV. Of that relaxation, 0.37 eV is the correction for the cell's size, mostly for the ions' polarisation beyond it. The motion and its forces are only those within the cell. By the forces that set off that motion, the phonons' mean energy is 94 meV, and so the Huang–Rhys factor is 14. That makes the band 0.82 eV wide at half its height in the cold, and 0.84 eV at 300 K. The two states' parabolas cross 0.37 eV up, which is the classical barrier to capture without light. Any error in DD-RSH-CAM's gap passes into these energies. Stiff modes rule the phonons' mean energy, so the Huang–Rhys factor is a lower bound. This isn't the light of a transition within Mn's own d or f shells, which wasn't calculated. This hybrid's light, as it's calculated here, wasn't checked against measurement.", "Where Mn has a partly filled d or f shell, its levels are less sure, since its starting structures and spins come from semilocal functionals, and a hybrid too can misplace such a shell.", "These further numbers aren't settled. Another state at a charge of +1 isn't counted, since a carrier is held only weakly or loosely, and a distortion that wasn't calculated might trap it. If it is counted, then by DD-RSH-CAM's own states, at +1, 0 and −1, the uncounted state at a charge of +1 misses being stable by 0.62 eV. The energy of so spread a hole depends on the cell. At its one k-point, the perfect crystal's highest filled level lies 0.20 eV below the valence-band top, and the hole gains up to 0.46 eV by exchange with itself.", "In our tests on oxides of Zn, Cd or main-group metals, DD-RSH-CAM's gap was usually wider than the measured one, in nine of them by 0.7 eV on average. So this gap may be too wide, and levels may lie nearer one edge or both than is given.", "The search can miss holes that are trapped on separate anions, and the hybrid was given a further start for them only where its notes say so, on one choice of atoms. So a state with several holes may lie lower than any here, by some tenths of an eV or more, which would move or add levels on the valence band's side."]}, "run_times": ["HSE06 single point, with a search for lower states, in our DFT code, 2 runs (96 atoms): 416 to 814 s each on 8 vCPUs (AMD EPYC).", "HSE06 relaxation, with a search for lower states, in our DFT code, 6 runs (96 atoms): 281 to 5,563 s each on 8 vCPUs (AMD EPYC, Intel Xeon).", "HSE06 band edges of the host in our DFT code (6 atoms): 5 s on 16 vCPUs (AMD EPYC).", "HSE06 relaxation of the host's own cell in our DFT code (6 atoms): 18 s on 8 vCPUs (AMD EPYC).", "HSE06 band edges of the host in our DFT code (6 atoms): 11 s on 8 vCPUs (AMD EPYC).", "DD-RSH-CAM single point, with a search for lower states, in our DFT code, 2 runs (96 atoms): 775 to 1,316 s each on 8 vCPUs (AMD EPYC, Intel Xeon).", "DD-RSH-CAM relaxation, with a search for lower states, in our DFT code, 6 runs (96 atoms): 439 to 10,147 s each on 8 vCPUs (AMD EPYC, Intel Xeon).", "DD-RSH-CAM band edges of the host in our DFT code (6 atoms): 8 s on 16 vCPUs (AMD EPYC).", "DD-RSH-CAM relaxation of the host's own cell in our DFT code (6 atoms): 23 s on 8 vCPUs (AMD EPYC).", "DD-RSH-CAM band edges of the host in our DFT code (6 atoms): 26 s on 8 vCPUs (AMD EPYC).", "HSE06 single point of a reference in our DFT code, 2 runs (2 to 29 atoms): 20 to 1,838 s each on 8 vCPUs (AMD EPYC).", "r²SCAN single point, with a search for lower states, in our DFT code, 3 runs (96 atoms): 84 to 431 s each on 8 vCPUs (AMD EPYC, Intel Xeon).", "r²SCAN single point of a reference in our DFT code, 2 runs (2 to 29 atoms): 4 to 104 s each on 8 vCPUs (AMD EPYC)."]}